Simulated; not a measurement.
{"formula": "Sc6Sn2O", "space_group": "Fm-3m", "property": "surface energy and work function", "of": {"face": "(1 1 1)", "terminations": ["O, with Sc3Sn at 1.30 Å beneath it as cut", "Sc3Sn, with Sc3Sn at 2.57 Å beneath it as cut"]}, "method": {"name": "r²SCAN on a slab", "program": "dft", "known_error": "In our r²SCAN tests on four faces of Fe and Ni, work functions were 0.25 to 1.0 eV too low, and Fe's mean surface energy matched measurement; other magnets' are untested."}, "notes": ["The slab was started in the crystal's magnetic order, and no other was tried at the face.", "The surface stress is rough: in our test on one face of a metal, it went from 0.8 to 1.9 N/m with the mesh and the thickness.", "The moments are sizes, for each element's outermost atoms, however deep those lie. Each is within a sphere whose radius is about 0.4 of its atom's shortest bond, so a change in that bond at the face changes the value by that alone.", "The cut breaks 17.3 Sc–Sc (3.18 Å), 17.3 Sc–Sn (3.17 Å) and 8.6 Sc–O (2.25 Å) bonds per nm², for the two new faces together.", "The slab's two sides differ, so its energy and stress are their means, and any pair of numbers is in the order of the terminations.", "The slab is bare and stoichiometric. A learned potential (PET-OMat) chose its cut and starting positions, from which r²SCAN relaxed it, with its middle held. A reconstruction may have been missed, and no other thickness was tried.", "The values leave out spin–orbit coupling.", "The remaining notes are on the crystal's structure and ground state.", "r²SCAN can give a metal moments that are too large, or that the real one lacks, and can choose the wrong order."], "caution": "The crystal's structure or ground state is in some doubt; see the notes after the results.", "values": {"mean_surface_energy_J_per_m2": 1.0, "work_function_eV": [3.56, 3.66], "mean_tensile_surface_stress_averaged_over_directions_N_per_m": 0.4, "outer_atoms_move_out_from_slab_middle_A": [{"O": -0.42}, {"Sn": -0.01, "Sc": -0.01}], "moment_within_spheres_of_topmost_atoms_μB": [{"Sc": 0.19}, {"Sc": 0.5}], "their_moment_within_spheres_in_the_crystal_μB": [{"Sc": 0.34}, {"Sc": 0.34}]}, "structure": {"cell": {"a": 8.956}, "sites": [["Sc", "24e", 0.2514, 0, 0], ["Sn", "8c", 0.25, 0.25, 0.25], ["O", "4a", 0, 0, 0]], "relaxed_in": "r²SCAN", "starting_structure": "a calculated one from the Alexandria database", "slab": {"atoms": 18, "thickness_A": 10.3, "surface_cell": {"a": 6.33, "b": 6.33, "gamma": 120.0}}}, "ground_state": {"method": "r²SCAN", "program": "dft", "energy_above_hull_meV_per_atom": 47, "magnetic_order": "ferromagnetic"}, "notes_on_the_results": {"notes": ["Another cut of this face gives 0.97 J/m².", "The remaining notes are on the crystal's structure and ground state.", "Another structure of this formula, one from Alexandria in space group P-3m1, lies 41 meV per atom below the crystal."]}, "run_times": {"this_property": ["The learned potential PET-OMat, first guess at the structure, which DFT may not use (9 atoms): 15 s on 4 vCPUs (Intel Xeon).", "The learned potential PET-OMat, screening and relaxations of candidate slabs, 3 runs (at most 96 atoms): from 35 s (1 face) to 1.7 min (7 faces) on 16 vCPUs (AMD EPYC), summing to 3.0 min.", "r²SCAN relaxation in a fixed cell, 5 runs (spin-polarised, cell with vacuum): from 65 s (36 atoms, 24 k-points, 6 steps) to 5.2 min (36 atoms, 30 k-points, 5 steps) on 16 vCPUs, summing to 12 min.", "r²SCAN single point, 8 runs (spin-polarised): from 42 s (27 atoms, 81 k-points, cell with vacuum) to 4.3 min (18 atoms, 585 k-points) on 16 vCPUs, summing to 18 min.", "r²SCAN single point (9 atoms, 1,053 k-points, spin-polarised): 2.1 min on 4 vCPUs (Intel Xeon).", "Together these used 8.9 vCPU-hours.", "These runs were for 5 cuts of its faces together."]}}